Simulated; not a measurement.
{"formula": "Cs3ScPu2Te6", "space_group": "C2/m", "property": "orbital make-up of the electronic states", "method": {"name": "r²SCAN+rVV10, with Löwdin's projections of the states", "program": "our DFT code", "known_error": "In our tests on 61 crystals, our DFT code and VASP agreed within 0.05 eV on a centre and 1 point on a share nine times in ten, but another choice of orbitals often changes a share by 10 to 60% of itself, and typically moves a centre by 0.1 eV, or by 0.3 for an early metal's d and 0.7 for a metal's p."}, "notes": ["Our DFT code projects the states on free atoms' orbitals, made orthogonal by Löwdin's method, and our own script averages over energy, so counts and shares are approximate.", "A shell's centre is the mean energy of the middle 80% of its filled states, over all its element's atoms, and its marks are the means around their 10% and 90% points. Its count includes its share of the bonds, so a formally empty shell has one too.", "Energies are from the valence-band top, and states are counted down to −12 eV, or −17 for Cs 5p, Sc 3d, Pu 6d, Te 5s and Te 5p. A shell may have gaps between its marks, so its centre is a mean and needn't be a level. Weight in a distant band can pull a mark far out, and the centre too.", "In reality the 5f states of Pu are much changed by spin–orbit coupling and by correlation, which are left out, so their figures are only a rough guide.", "The shares of the highest filled and the lowest empty state are means over any states that are degenerate with them. Those within 0.3 eV can differ, since a flatter band nearby can outweigh that state.", "The rest of the states lies in shells that aren't named, such as most elements' outer s, or in no orbital, as between the atoms. Most metals' empty p shells aren't projected on, so their neighbours' counts and shares take in part of that weight.", "The empty d shell of Cs isn't projected on, so the other atoms' shares take in part of that weight.", "The d shells of Sc and Pu are wide enough to take in part of the neighbours' states, so their weight in the filled states can be too high.", "These states are calculated without spin–orbit coupling, which would split Cs 5p and Te 5p.", "The remaining notes are on the crystal's structure and ground state.", "A partly filled 5f shell has several states in r²SCAN, and a calculation can end in one that is up to 0.1 eV per atom above the lowest, with another gap and another ranking of the magnetic orders.", "With moments on an open 5f shell, the gap in r²SCAN+rVV10 was typically one to two thirds of HSE06's in our tests, both without spin–orbit coupling, which may narrow them.", "r²SCAN+rVV10 can choose the wrong magnetic order, or give one to a crystal that really has none."], "caution": "The crystal's structure or ground state is in some doubt; see the notes after the results.", "values": {"filled_shells": {"Cs 5p": {"electrons_per_atom": 6.0, "centre_eV": -9.1, "lower_mark_eV": -9.6, "upper_mark_eV": -8.9}, "Sc 3d": {"electrons_per_atom": 1.6, "centre_eV": -2.04, "lower_mark_eV": null, "upper_mark_eV": -1.2}, "Pu 6d": {"electrons_per_atom": 2.1, "centre_eV": null, "lower_mark_eV": null, "upper_mark_eV": -1.4}, "Pu 5f": {"electrons_per_atom": 5.3, "centre_eV": -0.77, "lower_mark_eV": -1.7, "upper_mark_eV": -0.3}, "Te 5s": {"electrons_per_atom": 1.7, "centre_eV": -10.48, "lower_mark_eV": -10.9, "upper_mark_eV": -9.2}, "Te 5p": {"electrons_per_atom": 4.7, "centre_eV": -1.95, "lower_mark_eV": -3.1, "upper_mark_eV": -1.0}}, "shares_within_0.3_eV_of_the_valence_band_top_percent": {"Pu 5f": 84, "Te 5p": 13, "Pu 6d": 1, "Sc 3d": 1, "the rest": 1}, "shares_within_0.3_eV_of_the_conduction_band_bottom_percent": {"Pu 5f": 86, "Te 5p": 7, "Sc 3d": 2, "Pu 6d": 2, "the rest": 2}, "shares_of_the_highest_filled_state_percent": {"Te 5p": 64, "Pu 5f": 32, "Sc 3d": 1, "Pu 6d": 1, "the rest": 2}, "shares_of_the_lowest_empty_state_percent": {"Pu 5f": 93, "Pu 6d": 2, "Te 5p": 2, "Sc 3d": 1, "the rest": 1}}, "structure": {"cell": {"a": 7.799, "b": 13.68, "c": 9.18, "beta": 106.79}, "sites": [["Cs", "2a", 0, 0, 0], ["Cs", "4g", 0, 0.3273, 0], ["Sc", "2d", 0, 0.5, 0.5], ["Pu", "4h", 0, 0.1659, 0.5], ["Te", "4i", 0.2461, 0, 0.691], ["Te", "8j", 0.2206, 0.3417, 0.6876]], "relaxed_in": "r²SCAN+rVV10", "starting_structure": "a calculated one from the Alexandria database"}, "ground_state": {"method": "r²SCAN+rVV10", "program": "our DFT code", "energy_above_hull_meV_per_atom": 8, "magnetic_order": "antiferromagnetic"}, "notes_on_the_results": {"notes": ["Part of Pu 6d lies far down, among the s bands, which pull its lower mark down to −10.5 eV, and can pull its centre too, which comes out at −3.55 eV, so neither is given as a value.", "Part of Sc 3d lies far down, among the s bands, which pull its lower mark down to −5.9 eV, so that isn't given as a value.", "The highest energy at which Cs 5p holds most of the states is −8.70 eV, and the next band begins 5.00 eV above that.", "The remaining notes are on the crystal's structure and ground state.", "The ground state's moments on plutonium are the spins alone, without the orbital moments that spin–orbit coupling brings. The real moments on plutonium, and their order, may be quite different, or they may vanish.", "The ground state's band edges weren't searched for again with spin–orbit coupling, so its gap with that may be too wide."]}, "run_times": {"this_property": ["Our DFT code, r²SCAN+rVV10 single point with density of states (24 atoms, 48 k-points, 224-point k-mesh for the density of states, spin-polarised): 7.0 min on 16 vCPUs (Intel Xeon)."]}}